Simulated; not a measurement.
{"formula": "CuAuZn4", "space_group": "C2/m", "property": "Mössbauer parameters", "of": {"nucleus": "197Au"}, "method": {"name": "r²SCAN", "program": "dft", "known_error": "Those of linear gold(I) were 11 to 38% too small, and those of square-planar gold(III) up to 1.9 mm/s off, most of all where the measured one is near zero."}, "notes": ["Spin–orbit coupling is left out, which can move the gradients at and beside Au. In our tests it moved some heavy elements' by next to nothing, and Bi's in Bi₂Se₃ by over half.", "The line was fitted to shifts from −1.47 to +2.45 mm/s, so one outside that range may be further off."], "structure": {"cell": {"a": 5.16, "b": 7.083, "c": 5.37, "beta": 112.34}, "sites": [["Cu", "2a", 0, 0, 0], ["Au", "2d", 0, 0.5, 0.5], ["Zn", "8j", 0.2472, 0.3093, 0.2333]], "relaxed_in": "r²SCAN", "starting_structure": "a calculated one from the Alexandria database"}, "values": {"sites": {"Au": {"isomer_shift_mm_per_s": null, "quadrupole_splitting_mm_per_s": 1.77, "Vzz_1e21_V_per_m2": 16.5, "asymmetry": 0.28, "Vzz_axis": "towards a neighbouring Cu"}}}, "ground_state": {"method": "r²SCAN", "program": "dft", "energy_above_hull_meV_per_atom": 80, "magnetic_order": "none"}, "notes_on_the_results": {"notes": ["The parameters are for atoms at rest. Velocities are for the γ ray of 77.3 keV. The splitting has the sign of eQVzz, for the ground level's tabulated quadrupole moment Q of +547 mb (Stone, IAEA, INDC(NDS)-0833, 2021).", "At Au the isomer shift comes out as +3.80 mm/s.", "By Löwdin's projections in the DFT code, Au's d orbitals hold 9.78 electrons, and dxy + dx²−y² − (dxz + dyz)/2 − dz² is −0.04, with z along the axis of Vzz. These counts move charge from anions to cations, so they compare only between sites with like neighbours, and to about 0.03 electron. A positive imbalance makes Vzz more positive, but uneven p orbitals, which aren't counted, often outweigh it.", "The isomer shift is against a source in Pt, from the density at the nucleus by a straight line that is fitted to the measured shifts of 12 sites. It misses those by nearly a fifth of their range, so the shift isn't given as a value."]}, "run_times": {"this_property": ["r²SCAN single point with electric field gradients (6 atoms, 5,054 k-points): 19 s on 16 vCPUs (Intel Xeon).", "r²SCAN single point with electric field gradients on a coarser k-mesh as a check (6 atoms, 2,352 k-points): 76 s on 4 vCPUs (Intel Xeon).", "r²SCAN single point (6 atoms, 1,089 k-points): 48 s on 4 vCPUs (AMD EPYC).", "Together these used 13 vCPU-minutes."]}}